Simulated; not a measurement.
{"formula": "IrCuZnGa", "space_group": "F-43m", "property": "plasma frequency and Fermi velocity", "method": {"name": "r²SCAN", "program": "The DFT code and BoltzTraP2 26.3.1", "known_error": "In our tests on 28 metals, its plasma frequencies missed the measured ones by 13% in the median and were mostly too high, most of all in the magnets Fe and FeSn, at 1.7 and 2.6 times the measured."}, "notes": ["BoltzTraP2 interpolated the bands from 145 irreducible k-points. The sums over the Fermi surface are at 300 K, without spin–orbit coupling. The plasma frequency is Drude's, unscreened. All electrons are taken to have one mean free path λ, which isn't calculated. Correlations that make electrons heavier are left out."], "structure": {"cell": {"a": 5.979}, "sites": [["Ir", "4a", 0, 0, 0], ["Cu", "4b", 0.5, 0.5, 0.5], ["Zn", "4c", 0.25, 0.25, 0.25], ["Ga", "4d", 0.75, 0.75, 0.75]], "relaxed_in": "r²SCAN", "starting_structure": "a calculated one from the Alexandria database"}, "values": {"plasma_frequency_eV": 7.61, "rms_fermi_velocity_1e5_m_per_s": 8.82, "resistivity_times_mean_free_path_1e-16_ohm_m2": 8.2}, "ground_state": {"method": "r²SCAN", "program": "dft", "energy_above_hull_meV_per_atom": 75, "magnetic_order": "none"}, "notes_on_the_results": {"notes": ["On their own k-mesh, these sums have 0.38 states per eV and atom at the Fermi level."]}, "run_times": {"this_property": ["r²SCAN single point with band energies, 3 runs (4 atoms, 9×9×9 k-mesh): from 6 s (bands at 56 k-points) to 34 s (bands at 320 k-points) on 4 vCPUs (Intel Xeon), summing to 48 s.", "BoltzTraP2, band interpolation and Boltzmann transport, 2 runs (4 atoms, 3 bands): 8 s (56 irreducible k-points) and 10 s (145 irreducible k-points) on 4 vCPUs (Intel Xeon).", "Together these used 4.4 vCPU-minutes."]}}